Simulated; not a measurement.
{"formula": "PdF2", "space_group": "P4_2/mnm", "property": "phonon spectrum", "method": {"name": "harmonic phonons by finite displacements in r²SCAN", "program": "The DFT code for the forces and phonopy 4.13 for the interpolation, with our own scripts for the force constants and sums", "known_error": "In our tests of r²SCAN on magnetic insulators, mostly with a U, the highest optical frequency at Γ, without any longitudinal shift, was typically 1% from the measured one and at worst 35% (17 crystals), and the entropy, which lacks the spins' part, up to 22% too low (4)."}, "notes": ["The force constants are from frozen waves at 7 distinct wavevectors, on a superlattice that is at least 12 Å across.", "The LO–TO splitting is from Born charges and ε∞ found by perturbation theory with PBEsol+U, on the crystal as relaxed in PBEsol+U, with a U of 3.5 eV on Pd, so the longitudinal modes and the highest frequency are less sure than the rest.", "The optical frequencies at Γ are without the shift of the longitudinal modes.", "The sums over the modes are given whether or not the crystal survives to each temperature, and leave out anharmonicity, thermal expansion and the spins' part.", "An instability between the calculated wavevectors could be missed, as could a weak one to a uniform strain.", "The Debye temperature is that of a Debye spectrum with the same mean frequency, and can lie far from the usual one, which rests on the sound waves.", "The dispersion's lines are in the reciprocal axes of the conventional cell, and run from Γ up to the wave that doubles the primitive cell. A point with * is interpolated, which is least sure for the lowest branches, and can make a real mode imaginary. At ζ = 0 the longitudinal modes have their shift for that direction.", "The remaining notes are on the crystal's structure and ground state.", "r²SCAN can choose the wrong magnetic order, or give one to a crystal that really has none."], "caution": "The crystal's structure or ground state is in some doubt; see the notes after the results.", "values": {"has_imaginary_modes": false, "highest_frequency_cm-1": 471, "optical_frequencies_at_gamma_cm-1": [33, 107, 173, 178, 178, 213, 213, 275, 275, 308, 321, 374, 402, 402, 432], "highest_longitudinal_frequency_at_gamma_cm-1": 471, "frequencies_at_zone_boundary_cm-1": {"M": [60, 60, 76, 76, 110, 110, 150, 150, 246, 246, 276, 276, 314, 314, 403, 403, 416, 416], "X": [64, 64, 96, 96, 126, 126, 160, 160, 207, 207, 286, 286, 310, 310, 390, 390, 449, 449], "A": [72, 72, 146, 146, 150, 150, 170, 170, 198, 198, 305, 305, 329, 329, 374, 374, 430, 430], "R": [99, 99, 119, 119, 125, 125, 178, 178, 227, 227, 312, 312, 317, 317, 376, 376, 422, 422], "Z": [107, 107, 138, 138, 141, 141, 160, 160, 201, 201, 304, 304, 337, 337, 374, 374, 429, 429]}, "dispersion_cm-1": {"(ζ, 0, 0)": {"ζ = 0": [0, 0, 0, 33, 107, 173, 178, 181, 213, 216, 275, 275, 308, 321, 373, 402, 432, 471], "ζ = 1/8*": [17, 31, 37, 45, 103, 170, 176, 181, 213, 214, 274, 278, 310, 319, 375, 401, 434, 469], "ζ = 1/4*": [34, 60, 67, 73, 92, 160, 170, 177, 209, 211, 275, 284, 312, 315, 380, 397, 439, 463], "ζ = 3/8*": [49, 79, 85, 87, 102, 145, 162, 168, 207, 209, 280, 289, 310, 312, 386, 393, 444, 455], "ζ = 1/2": [64, 64, 96, 96, 126, 126, 160, 160, 207, 207, 286, 286, 310, 310, 390, 390, 449, 449]}, "(ζ, ζ, 0)": {"ζ = 0": [0, 0, 0, 33, 107, 173, 178, 181, 213, 216, 275, 275, 308, 321, 373, 402, 432, 471], "ζ = 1/8*": [19, 25, 54, 64, 100, 167, 172, 177, 209, 219, 276, 278, 310, 319, 377, 403, 434, 465], "ζ = 1/4*": [35, 49, 84, 86, 114, 144, 152, 160, 214, 231, 277, 283, 306, 320, 385, 403, 432, 449], "ζ = 3/8*": [50, 68, 78, 92, 104, 126, 143, 153, 234, 241, 276, 279, 310, 317, 394, 403, 422, 430], "ζ = 1/2": [60, 60, 76, 76, 110, 110, 150, 150, 246, 246, 276, 276, 314, 314, 403, 403, 416, 416]}, "(0, 0, ζ)": {"ζ = 0": [0, 0, 0, 33, 107, 173, 178, 178, 213, 213, 275, 275, 321, 373, 402, 402, 415, 432], "ζ = 1/8*": [22, 22, 61, 65, 123, 171, 171, 174, 207, 207, 280, 280, 326, 375, 399, 399, 411, 434], "ζ = 1/4*": [49, 49, 102, 124, 155, 155, 157, 176, 190, 190, 290, 290, 334, 373, 389, 389, 408, 436], "ζ = 3/8*": [83, 83, 137, 141, 141, 164, 164, 172, 174, 191, 300, 300, 334, 355, 378, 378, 417, 436], "ζ = 1/2": [107, 107, 138, 138, 141, 141, 160, 160, 201, 201, 304, 304, 337, 337, 374, 374, 429, 429]}}, "density_of_states": {"bin_width_cm-1": 25, "percent_of_modes": [0, 1, 4, 8, 9, 10, 10, 5, 7, 1, 0, 7, 10, 5, 1, 10, 4, 7, 0]}, "mean_frequency_cm-1": 237, "mean_frequency_by_element_cm-1": {"Pd": 166, "F": 272}, "debye_temperature_of_the_mean_frequency_K": 454, "widest_gap_cm-1": 28, "branch_groups": [{"branches": 10, "range_cm-1": [0, 246], "kinetic_energy_percent": {"Pd": 52, "F": 48}}, {"branches": 8, "range_cm-1": [274, 471], "kinetic_energy_percent": {"F": 90}}], "zero_point_energy_meV_per_atom": 44.0, "vibrational_free_energy_meV_per_atom": {"50 K": 44, "100 K": 41, "200 K": 27, "298 K": 3, "600 K": -110, "1000 K": -318}, "vibrational_entropy_J_per_K_mol_atoms": {"50 K": 2.4, "100 K": 8.1, "200 K": 18.9, "298 K": 27.2, "600 K": 43.5, "1000 K": 55.9}, "isochoric_heat_capacity_J_per_K_mol_atoms": {"50 K": 5.0, "100 K": 11.8, "200 K": 19.2, "298 K": 22.0, "600 K": 24.1, "1000 K": 24.6}, "isochoric_specific_heat_at_298_K_J_per_g_K": 0.456, "mean_on_site_force_constant_N_per_m": {"Pd": 224, "F": 98}, "rms_displacement_along_one_axis_at_298_K_Å": {"Pd": 0.084, "F": 0.122}, "rms_displacement_along_one_axis_at_0_K_Å": {"Pd": 0.036, "F": 0.066}, "rms_displacement_by_axis_at_298_K_Å": {"Pd": {"c": 0.079, "perpendicular to c": 0.086}, "F": {"c": 0.102, "perpendicular to c": 0.131}}}, "structure": {"cell": {"a": 5.017, "c": 3.348}, "sites": [["Pd", "2a", 0, 0, 0], ["F", "4f", 0.303, 0.303, 0]], "relaxed_in": "r²SCAN", "starting_structure": "a measured one from the Crystallography Open Database"}, "ground_state": {"method": "r²SCAN", "program": "dft", "energy_above_hull_meV_per_atom": 0, "magnetic_order": "antiferromagnetic"}, "notes_on_the_results": {"notes": ["The zone's boundary is listed only where a wave doubles the cell. The softest mode there has 84% of its kinetic energy on Pd and 16% on F, and moves the atoms mostly perpendicular to c. Pd moves furthest.", "The forces are those of its calculated antiferromagnetic order at 0 K.", "The remaining notes are on the crystal's structure and ground state.", "Without a U, the gap in r²SCAN of a compound with moments on an open d shell can be several times too narrow."]}, "run_times": {"this_property": ["r²SCAN single point (6 atoms, 432 k-points, spin-polarised): 17 s on 4 vCPUs (AMD EPYC).", "r²SCAN single point, 22 runs (spin-polarised): from 11 s (6 atoms, 432 k-points) to 49 s (24 atoms, 108 k-points) on 16 vCPUs (AMD EPYC), summing to 9.9 min.", "PBEsol+U single point, 2 runs (6 atoms, spin-polarised): 7 s (175 k-points) and 8 s (432 k-points) on 4 vCPUs (AMD EPYC).", "PBEsol+U relaxation (6 atoms, 175 k-points, spin-polarised, 4 steps): 11 s on 4 vCPUs (AMD EPYC).", "PBEsol+U single point with band energies, 2 runs (6 atoms, 432 k-points, spin-polarised): 11 s (bands at 22 k-points) and 18 s (bands at 113 k-points) on 4 vCPUs (AMD EPYC).", "PBEsol+U DFPT permittivity and Born charges with their ground state (6 atoms, 160 k-points, 640-point k-mesh for the field's response in a reduced basis, 1,400-point k-mesh for the sum of the electric susceptibility, spin-polarised): 2.8 min on 4 vCPUs (AMD EPYC).", "phonopy, phonon spectrum and thermal properties from given force constants (6 atoms): 1 s on 4 vCPUs (Intel Xeon).", "phonopy, phonon density of states from given force constants (6 atoms): 1 s on 4 vCPUs (Intel Xeon).", "phonopy, phonon dispersion from given force constants (6 atoms): 1 s on 4 vCPUs (Intel Xeon).", "Together these used 2.9 vCPU-hours."]}}